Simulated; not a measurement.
{"formula": "Cr2TeO6", "space_group": "P4_2/mnm", "property": "relaxed structure and formation energy", "method": {"name": "r²SCAN+U (U = 1 eV on Cr)", "program": "dft", "known_error": "On oxides and halides with a U in our tests, it missed measured formation enthalpies by 0.03 eV per atom and volumes by 1% on average. Its competing phases and elements may have used any of our builds. Put on one zero, their energies agreed within 0.13 meV per atom in nine of ten, but about one magnetic run in fifty ended in another state."}, "notes": ["A learned potential took the relaxation's first steps, and DFT finished it. No distortion of lower symmetry was looked for, except any that an order of spins or orbitals brings, so the crystal may be unstable against one.", "The values with spin–orbit coupling rest on a further run, with no atom moved and the spins started along c. All the others leave it out.", "The hull is built from a list of measured and predicted phases of these elements, in the same method. Most of those were relaxed by a learned potential and then loosely by DFT, which in a few left the potential's cell as it was.", "The energies of the metals with a U, and of O₂, F₂ and Cl₂, each have a shift that is fitted to measured formation enthalpies.", "A label such as O1 counts that element's sites, in the structure's order.", "The formation energy is relative to Cr's fitted energy, trigonal Te and O₂'s fitted energy.", "Our list of phases has no other structure of this formula, so none was compared.", "In our tests on oxides, the gap in r²SCAN with a U missed measured ones by 0.5 eV on average, and was about as often too wide as too narrow.", "r²SCAN+U can choose the wrong magnetic order, or give one to a crystal that really has none."], "structure": {"cell": {"a": 4.561, "c": 9.029}, "sites": [["Cr", "4e", 0, 0, 0.335], ["Te", "2a", 0, 0, 0], ["O", "4f", 0.3002, 0.3002, 0], ["O", "8j", 0.3075, 0.3075, 0.3367]], "relaxed_in": "r²SCAN+U (U = 1 eV on Cr)", "before_relaxation": {"source": "a measured one from the Crystallography Open Database", "space_group": "P4_2/mnm", "cell": {"a": 4.546, "c": 9.014}, "sites": [["Cr", "4e", 0, 0, 0.3345], ["Te", "2a", 0, 0, 0], ["O", "4f", 0.301, 0.301, 0], ["O", "8j", 0.31, 0.31, 0.337]]}}, "values": {"formation_energy_eV_per_atom": -1.906, "energy_above_hull_meV_per_atom": 0, "band_gap_eV": 2.15, "gap_is_direct": true, "least_direct_gap_eV": 2.15, "density_g_per_cm3": 5.79, "volume_Å3_per_atom": 10.43, "magnetic_order": "antiferromagnetic", "kind_of_order_is_decided_in_this_method": true, "net_moment_μB_per_formula_unit": 0.0, "formation_energy_with_spin_orbit_eV_per_atom": -1.898, "band_gap_with_spin_orbit_eV": 2.16, "dimensions_of_bonding": 3, "is_polar": false, "nearest_neighbours_Å": {"Te–O": 1.93, "Cr–O": 1.97}, "neighbours": {"Cr": "6 O (2 at 1.97, 2 at 1.98 and 2 at 1.99 Å) [CrO₆ octahedron, angles 77 to 100°]", "Te": "6 O (4 at 1.93 and 2 at 1.94 Å) [TeO₆ octahedron, angles 80 to 100°]", "O1": "1 Te at 1.94 Å and 2 Cr at 1.97 Å", "O2": "1 Te at 1.93 Å and 2 Cr at 1.98 and 1.99 Å"}, "shortest_distances_of_other_pairs_Å": {"Cr–Cr": 2.98}, "lowest_mixture_of_other_formulas": [{"formula": "Cr2O3", "space_group": "R-3c", "share_of_atoms": 0.556, "formation_energy_eV_per_atom": -2.375, "structure_is_from": "the Materials Project"}, {"formula": "TeO3", "space_group": "R-3c", "share_of_atoms": 0.444, "formation_energy_eV_per_atom": -1.043, "structure_is_from": "the Materials Project"}], "energy_above_that_mixture_meV_per_atom": -124}, "measured": ["Measured at an unlisted temperature: a = 4.546 Å and c = 9.014 Å (Kunnmann et al., Journal of Physics and Chemistry of Solids 29, 1359, 1968; COD 1537560). The relaxed volume is 0.8% larger. In the measured cell, the relaxed fractional coordinates put every atom within 0.02 Å of its measured place.", "The measured magnetic order is antiferromagnetic, at 4 K, by neutron diffraction, on a powder (Zhu et al., arXiv:1409.1243, 2014).", "The measured ordered moment of its Cr atoms is 2.45 μB, at 4.2 K, by neutron diffraction (quoted by Singh Mudher et al., arXiv:cond-mat/0409340, 2004).", "The measured Néel temperature is about 93 K (quoted by Zhu et al., arXiv:1409.1243, 2014).", "The measured mean linear thermal expansion is 4.79 × 10⁻⁶/K, from room temperature to 973 K, by high-temperature x-ray diffraction (Vats et al., Materials Research Bulletin, 2013).", "A real order can be non-collinear, or repeat over a longer distance than any of the few arrangements that are calculated.", "An ordered moment that is measured by neutrons includes the orbital part, and in an antiferromagnet is lowered by zero-point fluctuations of the spins, while a calculated one is the spin within a sphere.", "Measured: volume 10.35 Å³/atom (diffraction)."], "notes_on_the_results": {"notes": ["Through its 6 O, Cr shares edges with 1 Cr and 1 Te, and corners with 4 Cr (Cr–O–Cr 128°) and 4 Te. Through its 6 O, Te shares edges with 2 Cr, and corners with 8 Cr.", "The relaxed crystal is itself among the listed phases, and the Materials Project or the COD lists a sample in its space group.", "Occupations of the d shells' natural orbitals, out of 1 for each spin, with U = 1 eV on Cr: Cr, majority 0.98 × 2, 0.97, 0.30, 0.28 and minority 0.24, 0.23, 0.10 × 2, 0.06.", "The band gap is direct, at A."]}, "run_times": {"relaxation_and_ground_state": ["r²SCAN+U single point, 16 runs: from 7 s (18 atoms, 75 k-points, light settings) to 31 s (36 atoms, 32 k-points, spin-polarised, light settings) on 4 vCPUs, summing to 4.6 min.", "r²SCAN+U single point, 3 runs (36 atoms, 32 k-points, spin-polarised, light settings): 8 to 9 s each on 16 vCPUs (AMD EPYC), summing to 25 s.", "r²SCAN+U relaxation, 2 runs (18 atoms, 75 k-points, spin-polarised): 27 s (6 steps) and 32 s (5 steps) on 4 vCPUs (Intel Xeon).", "r²SCAN+U single point with band energies, 3 runs (18 atoms, spin-polarised): from 17 s (36 k-points, bands at 10 k-points) to 60 s (192 k-points, bands at 3 k-points) on 4 vCPUs, summing to 2.2 min.", "r²SCAN+U+SOC single point with band energies (18 atoms, 36 k-points, bands at 10 k-points): 91 s on 4 vCPUs (AMD EPYC).", "Together these used 44 vCPU-minutes."]}}